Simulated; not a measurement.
{"formula": "K2CeCuCl8", "space_group": "P-1", "property": "orbital make-up of the electronic states", "method": {"name": "r²SCAN+U+rVV10 (U = 3 eV on Cu), with Löwdin's projections of the states", "program": "our DFT code", "known_error": "In our tests on eleven compounds of Cr to Ni, VASP's U, which acts on other orbitals than our DFT code's, gave the d states 1 to 9 points more of the valence edge, in one made the lowest empty state another band's, and moved the d states' centre up by up to 0.4 eV and the anion's p down by up to 0.6 in the five where those were compared, while another choice of orbitals often changes a share by 10 to 60% of itself."}, "notes": ["Our DFT code projects the states on free atoms' orbitals, made orthogonal by Löwdin's method, and our own script averages over energy, so counts and shares are approximate.", "A shell's centre is the mean energy of the middle 80% of its filled states, over all its element's atoms, and its marks are the means around their 10% and 90% points. Its count includes its share of the bonds, so a formally empty shell has one too.", "Energies are from the valence-band top, and states are counted down to −12 eV, or −17 for K 3p, Ce 5d and Cl 3p. A shell may have gaps between its marks, so its centre is a mean and needn't be a level. Weight in a distant band can pull a mark far out, and the centre too.", "The U lowers the filled states of the shell that it acts on and raises the empty ones, so these figures depend on its size.", "The shares of the highest filled and the lowest empty state are means over any states that are degenerate with them. Those within 0.3 eV can differ, since a flatter band nearby can outweigh that state.", "The rest of the states lies in shells that aren't named, such as most elements' outer s, or in no orbital, as between the atoms. Most metals' empty p shells aren't projected on, so their neighbours' counts and shares take in part of that weight.", "The d shell of Ce is wide enough to take in part of the neighbours' states, so its weight in the filled states can be too high.", "These states are calculated without spin–orbit coupling, which would split Ce 4f.", "The remaining notes are on the crystal's structure and ground state.", "In our tests on five chlorides and bromides, the gap in r²SCAN with a U was up to 1.5 eV too narrow.", "r²SCAN+U+rVV10 can choose the wrong magnetic order, or give one to a crystal that really has none."], "caution": "The crystal's structure or ground state is in some doubt; see the notes after the results.", "values": {"filled_shells": {"K 3p": {"electrons_per_atom": 6.0, "centre_eV": -11.27, "lower_mark_eV": -11.3, "upper_mark_eV": -11.2}, "Ce 5d": {"electrons_per_atom": 1.9, "centre_eV": null, "lower_mark_eV": null, "upper_mark_eV": -1.5}, "Ce 4f": {"electrons_per_atom": 1.0, "centre_eV": -1.18, "lower_mark_eV": -1.8, "upper_mark_eV": -0.5}, "Cu 3d": {"electrons_per_atom": 9.3, "centre_eV": -3.19, "lower_mark_eV": -4.4, "upper_mark_eV": -1.4}, "Cl 3p": {"electrons_per_atom": 5.5, "centre_eV": -1.45, "lower_mark_eV": -2.9, "upper_mark_eV": -0.3}}, "shares_within_0.3_eV_of_the_valence_band_top_percent": {"Cl 3p": 92, "Cu 3d": 5, "Ce 4f": 1, "Ce 5d": 1, "the rest": 1}, "shares_within_0.3_eV_of_the_conduction_band_bottom_percent": {"Ce 4f": 94, "Cl 3p": 4, "Cu 3d": 1}, "shares_of_the_highest_filled_state_percent": {"Cl 3p": 95, "Ce 4f": 2, "Cu 3d": 2, "the rest": 1}, "shares_of_the_lowest_empty_state_percent": {"Ce 4f": 100}}, "structure": {"cell": {"a": 6.61, "b": 7.134, "c": 7.999, "alpha": 74.98, "beta": 71.73, "gamma": 73.32}, "sites": [["K", "2i", 0.4011, 0.3618, 0.3229], ["Ce", "1a", 0, 0, 0], ["Cu", "1b", 0, 0, 0.5], ["Cl", "2i", 0.1569, 0.6791, 0.5522], ["Cl", "2i", 0.239, 0.0406, 0.2002], ["Cl", "2i", 0.2008, 0.6287, 0.017], ["Cl", "2i", 0.2765, 0.0854, 0.6905]], "relaxed_in": "r²SCAN+U+rVV10 (U = 3 eV on Cu)", "starting_structure": "a calculated one from the Alexandria database"}, "ground_state": {"method": "r²SCAN+U+rVV10", "program": "our DFT code", "energy_above_hull_meV_per_atom": 46, "magnetic_order": "antiferromagnetic"}, "notes_on_the_results": {"notes": ["Part of Ce 5d lies far down, among the s bands, which pull its lower mark down to −13.9 eV, and can pull its centre too, which comes out at −4.09 eV, so neither is given as a value.", "The highest energy at which K 3p holds most of the states is −11.14 eV, and the next band begins 6.10 eV above that.", "The remaining notes are on the crystal's structure and ground state.", "The electrons with a U may settle in several states, and this is the lowest that a search found in this cell."]}, "run_times": {"this_property": ["Our DFT code, r²SCAN+U+rVV10 single point with density of states (24 atoms, 48 k-points, 360-point k-mesh for the density of states, spin-polarised): 5.9 min on 16 vCPUs (Intel Xeon)."]}}